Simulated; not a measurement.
{"formula": "Ba4PdPt", "space_group": "C2/m", "property": "one free layer's structure and bands, and the energy to peel it off the crystal", "method": {"name": "r²SCAN+rVV10", "program": "dft", "known_error": "Layers with moments or a Hubbard U are all but untested against measurement, and in our tests of r²SCAN+rVV10 on others its exfoliation energies lay within the wide scatter of measurements for three crystals and 35% under the one measurement for a fourth, and of gapless layers only graphene has been compared, whose work function it put 0.3 eV too low."}, "notes": ["The layer's values leave out spin–orbit coupling.", "r²SCAN can give a metal moments that the real one lacks, so the layer's may be false, and so may the bands that it has with them.", "The layer was relaxed with about 14 Å of vacuum between its images, keeping its symmetry, and wasn't tested for distortions or unstable vibrations. Its cell is converged to about 0.3% by its stress, with any steps made between relaxations in fixed cells.", "The space group and the ground state are the bulk crystal's, as are the sizes of the errors in the later notes, though their warnings about the method hold for the layer too."], "caution": "Some of these results are doubtful; see the notes after them.", "structure": {"free_layer": {"layer_group_in_its_standard_setting": "p2/m11", "cell": {"a": 4.577, "b": 7.935, "gamma": 90.0}, "columns": ["element", "x", "y", "height_Å"], "atoms": [["Ba", 0.0, 0.3381, -1.657], ["Ba", 0.5, 0.8289, -1.649], ["Ba", 0.5, 0.1711, 1.649], ["Ba", 0.0, 0.6619, 1.657], ["Pd", 0.0, 0.0, 0.0], ["Pt", 0.5, 0.5, 0.0]], "relaxed_in": "r²SCAN+rVV10"}, "bulk_crystal": {"cell": {"a": 16.988, "b": 4.547, "c": 7.872, "beta": 117.69}, "sites": [["Ba", "4i", 0.113, 0, 0.7764], ["Ba", "4i", 0.3866, 0, 0.7163], ["Pd", "2a", 0, 0, 0], ["Pt", "2d", 0, 0.5, 0.5]], "relaxed_in": "r²SCAN+rVV10", "starting_structure": "a calculated one from the Alexandria database"}}, "values": {"exfoliation_energy_meV_per_Å2": 32.9, "exfoliation_energy_meV_per_atom": 196, "exfoliation_energy_from_a_better_stacking_meV_per_Å2": 33.1, "layer_band_gap_eV": 0.0, "layer_states_at_fermi_level_per_eV_per_atom": 0.91, "layer_work_function_eV": 2.46, "layer_magnetic_order": "ferromagnetic", "layer_net_moment_μB_per_formula_unit": 0.4, "layer_thickness_between_outermost_nuclei_Å": 3.31, "layer_strain_when_freed_percent": {"least": 0.7, "greatest": 0.8}, "layer_spacing_in_the_crystal_Å": 7.52, "shortest_contact_between_layers_Å": 4.86}, "ground_state": {"method": "r²SCAN+rVV10", "program": "dft", "energy_above_hull_meV_per_atom": 4, "magnetic_order": "none"}, "notes_on_the_results": {"notes": ["Those differ slightly, which adds to the error of any difference between the runs, and can by itself fail a check.", "By an estimate from runs of rigid layers, the crystal would gain 0.2 meV/Å² by sliding its layers to another stacking.", "Unlike the crystal, the free layer has moments, from a start with parallel spins, which alone was tried.", "The shortest contact between the crystal's layers is Ba–Ba, which may be partly a chemical bond, unlike those in the van der Waals crystals of our tests."]}, "run_times": {"this_property": ["r²SCAN+rVV10 single point, 9 runs (6 atoms, 756 k-points): 23 to 30 s each on 16 vCPUs (AMD EPYC), summing to 3.9 min.", "r²SCAN+rVV10 single point (6 atoms, 84 k-points, cell with vacuum): 67 s on 4 vCPUs (AMD EPYC).", "r²SCAN+rVV10 single point, 3 runs (6 atoms, 84 k-points, spin-polarised, cell with vacuum): 56 to 68 s each on 16 vCPUs (AMD EPYC), summing to 3.1 min.", "r²SCAN+rVV10 relaxation in a fixed cell, 4 runs (6 atoms, 84 k-points, spin-polarised, cell with vacuum, 4 steps): 1.8 to 2.9 min each on 16 vCPUs (AMD EPYC), summing to 9.3 min.", "r²SCAN+rVV10 single point with band energies (6 atoms, 84 k-points, bands at 132 k-points, spin-polarised, cell with vacuum): 97 s on 16 vCPUs (AMD EPYC).", "Together these used 4.9 vCPU-hours."]}}